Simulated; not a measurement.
{"formula": "BiCuNiS3", "space_group": "P2_12_12_1", "property": "Bader charges", "method": {"name": "r²SCAN, with Bader's analysis of the density", "program": "our DFT code", "known_error": "In our tests on over 100 crystals, our DFT code's and VASP's mean charges of an element differed by 0.01 e in the median, and by about 0.3 e at most, in perchlorates, where our DFT code's match a calculation with all the electrons."}, "notes": ["Sites are numbered by element in the order of the structure's list, and are given only where an element's atoms differ by 0.05 e or more.", "A Bader charge is not an oxidation state: in a salt it's usually smaller, and in an alloy it also counts how the atoms share the space.", "Our own script averages the atoms' charges, and gives any maximum of the density on a bond between two like atoms of a non-metal or metalloid to those atoms.", "The values leave out spin–orbit coupling.", "The remaining notes are on the crystal's structure and ground state.", "r²SCAN puts Cu's and Ag's filled d levels too high, so such a compound's gap is typically 0.6 to 1.1 eV too narrow, and can close."], "caution": "The crystal's structure or ground state is in some doubt; see the notes after the results.", "values": {"mean_charges_e": {"Bi": 1.19, "Cu": 0.56, "Ni": 0.5, "S": -0.75}, "charges_of_unlike_sites_e": {"S1": -0.71, "S2": -0.75, "S3": -0.79}, "mean_basin_volumes_Å3": {"Bi": 23.7, "Cu": 13.0, "Ni": 12.3, "S": 21.8}}, "structure": {"cell": {"a": 4.906, "b": 7.554, "c": 12.365}, "sites": [["Bi", "4a", 0.0765, 0.1217, 0.1333], ["Cu", "4a", 0.0185, 0.1205, 0.4371], ["Ni", "4a", 0.0046, 0.6302, 0.7494], ["S", "4a", 0.2147, 0.3791, 0.7035], ["S", "4a", 0.222, 0.6348, 0.9069], ["S", "4a", 0.2236, 0.1242, 0.9067]], "relaxed_in": "r²SCAN", "starting_structure": "a calculated one from the Open Quantum Materials Database"}, "ground_state": {"method": "r²SCAN", "program": "our DFT code", "energy_above_hull_meV_per_atom": 0, "magnetic_order": "none"}, "notes_on_the_results": {"notes": ["The remaining notes are on the crystal's structure and ground state.", "The ground state's band edges weren't searched for again with spin–orbit coupling, so its gap with that may be too wide."]}, "run_times": {"this_property": ["Our DFT code, r²SCAN single point with Bader charges (24 atoms, 96 k-points): 33 s on 16 vCPUs (AMD EPYC)."]}}